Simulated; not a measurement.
{"formula": "Cu3NbS4", "space_group": "P-43m", "property": "the gap and the moments in HISS, a hybrid with two range separations", "method": {"name": "a middle-range hybrid, starting from the crystal as relaxed in r²SCAN", "program": "dft", "run_in": "HISS", "in_general": "HISS has exact exchange only at middle range (Lucero et al., 2012). Spin–orbit coupling and zero-point motion are left out. Allowing for those, in our tests it usually beat HSE06 in main-group semiconductors above 1.5 eV (tetrahedral ones mostly within 0.3), copper and silver halides, and wide-gap ionic crystals, though there it stays too narrow. Narrower gaps were too wide, and transition-metal oxides' by up to 3 eV. The DFT code gives the levels and the moments, and our own scripts find the band edges among them.", "caveats": ["The authors of HISS fitted its three parameters partly to the band gaps of a small set of solids, and this crystal may have been among them."]}, "notes": ["The DFT code calculated the crystal as relaxed in r²SCAN, with no atom moved, in HISS, which has exact exchange only at middle range, on PBE: at most 36%, where two electrons are 0.8 Å apart, and none where they meet or are far apart."], "structure": {"cell": {"a": 5.485}, "sites": [["Cu", "3c", 0, 0.5, 0.5], ["Nb", "1b", 0.5, 0.5, 0.5], ["S", "4e", 0.2568, 0.2568, 0.2568]], "relaxed_in": "r²SCAN", "starting_structure": "a measured one from the Crystallography Open Database"}, "values": {"band_gap_by_HISS_in_eV": 2.95, "excess_of_the_least_direct_gap_over_the_band_gap_by_HISS_in_eV": 0.51}, "notes_on_the_results": {"notes": ["Band gap (HISS): 2.95 eV, indirect, from R to X. The least direct gap is 3.46 eV, at a point near k = (0.5, 0.5, 0.3). r²SCAN's own gap is 1.83 eV, and its least direct gap is 2.26 eV. Here k is in the reciprocal axes of the conventional cell."]}, "run_times": {"this_calculation": ["HISS single point with band energies (8 atoms, 54 k-points, bands at 6 k-points): 51 s on 16 vCPUs (AMD EPYC)."]}}